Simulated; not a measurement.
{"formula": "MnNi6Zn3", "space_group": "P2_1/m", "property": "relaxed structure and formation energy", "method": {"name": "r²SCAN", "program": "dft", "known_error": "On magnetic metals in our tests, it missed measured formation enthalpies by 0.08 eV per atom and volumes by 2% on average. Its competing phases and elements may have used any of our builds. Put on one zero, their energies agreed within 0.13 meV per atom in nine of ten, but about one magnetic run in fifty ended in another state."}, "notes": ["A learned potential took the relaxation's first steps, and DFT finished it. No distortion of lower symmetry was looked for, except any that an order of spins or orbitals brings, so the crystal may be unstable against one.", "The hull is built from a list of measured and predicted phases of these elements, in the same method. Most of those were relaxed by a learned potential and then loosely by DFT, which in a few left the potential's cell as it was.", "In our tests the cohesive energies of 22 transition metals missed by 0.4 eV per atom on average, and a compound carries its elements' errors in proportion.", "The states at the Fermi level are averaged over about 0.1 eV.", "A label such as Ni1 counts that element's sites, in the structure's order.", "The formation energy is relative to antiferromagnetic δ-Mn (lower in r²SCAN than its usual form), ferromagnetic fcc Ni and hcp Zn.", "Our list of phases has no other structure of this formula, so none was compared.", "r²SCAN can give a metal moments that are too large, or that the real one lacks, and can choose the wrong order."], "caution": "Some of these results are doubtful; see the notes after them.", "values": {"formation_energy_eV_per_atom": -0.188, "energy_above_hull_meV_per_atom": 46, "cohesive_energy_eV_per_atom": 3.74, "band_gap_eV": 0.0, "states_at_fermi_level_per_eV_per_atom": 0.49, "unenhanced_sommerfeld_coefficient_mJ_per_K2_per_mol_of_atoms": 1.15, "density_g_per_cm3": 8.74, "volume_Å3_per_atom": 11.46, "magnetic_order": "ferromagnetic", "kind_of_order_is_decided_in_this_method": false, "net_moment_μB_per_formula_unit": 5.71, "dimensions_of_bonding": 3, "is_polar": false, "nearest_neighbours_Å": {"Ni–Zn": 2.44, "Ni–Ni": 2.46, "Mn–Ni": 2.47}, "neighbours": {"Mn": "10 Ni at 2.47 to 2.58 Å and 2 Mn at 2.73 Å [cuboctahedron]", "Ni1 and Ni4": "5 Ni at 2.46 to 2.65 Å, 4 Zn at 2.48 to 2.54 Å and 3 Mn at 2.50 to 2.58 Å [cuboctahedron]", "Ni2": "5 Zn (1 at 2.44, 3 at 2.48 and 1 at 2.50 Å), 1 Mn at 2.47 Å and 6 Ni (2 at 2.51, 2 at 2.60 and 2 at 2.62 Å) [cuboctahedron]", "Ni3": "7 Zn at 2.47 to 2.53 Å and 5 Ni (1 at 2.50, 2 at 2.60 and 2 at 2.64 Å) [cuboctahedron]", "Ni5": "8 Ni at 2.46 to 2.52 Å, 2 Mn at 2.54 Å and 2 Zn at 2.59 Å [cuboctahedron]", "Ni6": "4 Zn (1 at 2.44, 1 at 2.49 and 2 at 2.50 Å), 7 Ni at 2.48 to 2.63 Å and 1 Mn at 2.49 Å [cuboctahedron]", "Zn1": "10 Ni at 2.44 to 2.59 Å and 2 Zn at 2.64 Å [cuboctahedron]", "Zn2 and Zn3": "8 Ni at 2.47 to 2.52 Å and 4 Zn at 2.63 to 2.64 Å [cuboctahedron]"}, "shortest_distances_of_other_pairs_Å": {"Mn–Zn": 3.33}, "lowest_mixture_of_other_formulas": [{"formula": "NiZn", "space_group": "P4/mmm", "share_of_atoms": 0.6, "formation_energy_eV_per_atom": -0.254, "structure_is_from": "the Materials Project"}, {"formula": "MnNi3", "space_group": "Pm-3m", "share_of_atoms": 0.4, "formation_energy_eV_per_atom": -0.203, "structure_is_from": "the Materials Project"}], "energy_above_that_mixture_meV_per_atom": 46}, "structure": {"cell": {"a": 7.647, "b": 3.7, "c": 8.127, "beta": 94.69}, "sites": [["Mn", "2e", 0.054, 0.25, 0.3918], ["Ni", "2e", 0.1484, 0.25, 0.7045], ["Ni", "2e", 0.3545, 0.25, 0.3012], ["Ni", "2e", 0.5492, 0.25, 0.8978], ["Ni", "2e", 0.7485, 0.25, 0.5], ["Ni", "2e", 0.8494, 0.25, 0.7957], ["Ni", "2e", 0.9507, 0.25, 0.0931], ["Zn", "2e", 0.2495, 0.25, 0.0099], ["Zn", "2e", 0.4474, 0.25, 0.6009], ["Zn", "2e", 0.6532, 0.25, 0.1961]], "relaxed_in": "r²SCAN", "before_relaxation": {"source": "a calculated one from the Alexandria database", "space_group": "P2_1/m", "cell": {"a": 6.862, "b": 4.16, "c": 8.883, "beta": 110.54}, "sites": [["Mn", "2e", 0.0444, 0.25, 0.4134], ["Ni", "2e", 0.1386, 0.25, 0.7158], ["Ni", "2e", 0.3362, 0.25, 0.3168], ["Ni", "2e", 0.5435, 0.25, 0.9197], ["Ni", "2e", 0.7444, 0.25, 0.518], ["Ni", "2e", 0.8423, 0.25, 0.8149], ["Ni", "2e", 0.9421, 0.25, 0.1198], ["Zn", "2e", 0.2326, 0.25, 0.0174], ["Zn", "2e", 0.4488, 0.25, 0.6194], ["Zn", "2e", 0.6418, 0.25, 0.2155]]}}, "notes_on_the_results": {"notes": ["The crystal's relaxation moved far from the starting structure.", "The magnetic order is undecided, since the lowest states are too close to rank with confidence."]}, "run_times": {"relaxation_and_ground_state": ["The learned potential PET-OMat, first guess at the structure, which DFT may not use (20 atoms): 9 s on 4 vCPUs (AMD EPYC).", "r²SCAN single point (20 atoms, 50 k-points, spin-polarised): 43 s on 4 vCPUs (Intel Xeon).", "r²SCAN single point, 26 runs (spin-polarised): from 14 s (20 atoms, 140 k-points, light settings) to 8.6 min (80 atoms, 108 k-points) on 16 vCPUs, summing to 38 min.", "r²SCAN relaxation, 5 runs (spin-polarised): from 19 s (20 atoms, 180 k-points, 4 steps) to 6.9 min (40 atoms, 216 k-points, 4 steps) on 16 vCPUs, summing to 9.7 min.", "r²SCAN single point with band energies (20 atoms, 432 k-points, bands at 265 k-points, spin-polarised): 2.5 min on 16 vCPUs (Intel Xeon).", "Together these used 13 vCPU-hours."]}}